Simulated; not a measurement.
{"subject": "A step of wet etching: the Ge–Ge bond of Ge(GeH₃)₃–GeH₃, attacked in water by water, helped by H₃PO₄, with 3 further water molecules", "context": "The cluster is a free molecule that stands for one site of germanium, with no lattice to hold it. The etchant is met in hot phosphoric acid. Clusters and etchants are crossed systematically, so this needn't be a workable etch, and one step's rate isn't a film's etch rate.", "cluster_smiles": "[GeH3][Ge:1]([GeH3])([GeH3])[GeH3:2]", "etchant_smiles": "[OH2:3].OP(O)(O)=O", "numbered_atoms": "1 is the centre, 2 leaves it, and 3 or an atom like it attacks. Protons on N, O, S and halogens are free to move, so the names are of the starting forms.", "total_charge": 0, "method": {"search": "A learned potential (OrbMol-v2), with a correction for the solvent that we fitted to DFT, searched at random for the complexes, intermediates and saddles, with protons passing directly or by way of the other molecules. It kept only paths on which the named etchant breaks the named bond, though a water may bind the centre too, and which leave the cluster's other bonds whole. So an attack by another of the molecules, on another bond or on a capping group may be faster. Most of that search ran on a quicker network that we taught to copy the potential, which then refined the lowest. All structures are closed shells, so no path by way of radicals, or of the solid's own electrons and holes, was searched.", "structures_and_vibrations": "B3LYP-D4 in PySCF, in a C-PCM continuum of water with SMD's radii (but at least 2 Å for metals), then converged the lowest candidates, followed each saddle downhill to both its ends by relaxations in short steps, and gave the vibrations, by differences of its forces. Its basis is def2-SVP on H to F, and def2-TZVP on heavier atoms without the main groups' f functions, with diffuse functions on N, chalcogens and halogens. Every structure, vibration and energy here is from DFT or beyond. ", "energies": "Final energies are single points by PySCF, in the def2-TZVPD basis with density fitting, in SMD's continuum of water at 25 °C, with SMD18's radii for Br and I and at least 2 Å for each metal. Elements past Kr have def2's scalar-relativistic core potentials, and there is no other relativity, no spin–orbit coupling and no counterpoise correction. The second continuum is C-PCM, with 1.2 times the van der Waals radii (1.32 Å for H, and at least 2.4 Å for metals) and no surface tensions. The values in a vacuum are on the same structures. There most ions with two or more negative charges don't bind their last electrons, which only the basis holds in.", "charges_and_bond_orders": "Charges, Wiberg's bond orders (both in intrinsic atomic orbitals) and frontier levels are ωB97M-V's in SMD. Atoms are numbered by their lines in that point's own structure, and angles are in degrees.", "free_energies": "A free energy adds to each method's energy the zero-point and thermal terms of a rigid rotor and harmonic oscillator, with Grimme's free-rotor entropy for soft modes, at 1 mol/L. Each state is the lowest arrangement that was found for it, with no symmetry number or entropy of conformers, so values are for one bond. Changes of conformer and of hydrogen bonds, the moves of protons away from an intermediate's centre or within the reactants' and products' complexes, and a metal's uptake of water are all taken to be fast.", "barriers_and_rates": "The barrier is the largest rise in free energy along the path, from the separate reactants, their complex, or any intermediate that is reached before that rise's top. B3LYP-D4, with estimated thermal terms, judges which minima off the path are so reached. But where such a minimum seemed deep enough to raise the barrier, and its way in lay within about 30 kJ/mol of that top, ωB97M-V at 25 °C settles it for all methods. Every method's barrier is along the path that is lowest by ωB97M-V, which needn't be its own lowest. Rates are Eyring's, with no tunnelling or recrossing. The continuum is that of pure water at 25 °C at every temperature, which is a rough stand-in for a hot or concentrated bath, and its own entropy is counted in the energy. Bringing molecules together costs a gas's entropy here, so a barrier from the separate reactants probably grows too fast with temperature, by roughly 15 kJ/mol in 100 K, and these rates give no reliable activation energy."}, "known_errors": "These calculations missed their check against measurements, in every method. On 31 measured rates of molecules in water, ωB97M-V's barriers are 13 kJ/mol (17%) off on average, which is over a hundredfold in rate. It orders 49 of 53 clearly different pairs of molecules' rates rightly, but its differences are about as far off as the measured ones are large. Against 19 etch rates of Si, Ge and their compounds, each taken as one site's barrier, it's 27 kJ/mol (30%) off, and orders only 16 of 21 clear pairs rightly, so it doesn't predict selectivities. Its 22 activation energies are 30 kJ/mol (51%) too low on average. No molecule tested an oxidation, fluoride's attack on Si, or any bond of Si or Ge but Si–O, and nothing tested HfO₂, ZrO₂, a low-k film or any III–V compound but AlN. For bonds of Ge, ωB97M-V rightly makes SiGe slower than Si in TMAH, but with a barrier 40 kJ/mol (46%) too high. That of Ge in H₂O₂ is 57 (83%) too high, which wrongly makes it slower than Si there, though it really etches far faster. Water's own path also runs in such a bath, so a barrier above water's doesn't mean that this etchant slows the step. In our own tests, three new searches in place of the one, with an earlier and less thorough way of following them up, moved 102 barriers by 4 kJ/mol (6%) on average, 13 of them by over 10, and by at most 26. Converging and vibrating the structures again in a triple-zeta basis on every atom moved 21 smaller cases' barriers by 1.2 kJ/mol (1.4%) on average, and by at most 4. The forces leave out the grid's response. Adding it, on a finer grid, moved 34 structures' free energies by 0.3 kJ/mol on average (0.4% of a typical barrier), and by at most 3.", "separate_reactants": {"about": "The zero of every level is the cluster alone at 1 mol/L, and the etchant together with its waters at 1 mol/L, each in the continuum.", "cluster": {"centre": "Ge2", "centre's_charge": -0.1, "centre's_neighbours": [{"atoms": "Ge2–Ge5", "group": "GeH₃, which leaves", "length_ang": 2.438, "bond_order": 0.98, "charge": 0.29}, {"atoms": "Ge2–Ge1", "group": "GeH₃", "length_ang": 2.438, "bond_order": 0.98, "charge": 0.29, "angle_from_the_leaving_atom": 110}, {"atoms": "Ge2–Ge3", "group": "GeH₃", "length_ang": 2.438, "bond_order": 0.98, "charge": 0.29, "angle_from_the_leaving_atom": 110}, {"atoms": "Ge2–Ge4", "group": "GeH₃", "length_ang": 2.438, "bond_order": 0.98, "charge": 0.29, "angle_from_the_leaving_atom": 109}], "highest_filled_eV": -9.221, "lowest_empty_eV": 1.117}, "etchant_with_its_waters": {"molecules": "H₃PO₄ + 4 H₂O", "highest_filled_eV": -11.133}}, "mechanism": "direct: no adduct of the new group was found to lie on the path", "lowest_path_found": [{"point": "the reactants' complex", "molecules": "Ge₅H₁₂ + H₃PO₄ + 4 H₂O", "free_energy_at_25_C_kJ_per_mol": {"ωB97M-V": 27.4, "PBE0-D3(BJ)": 24.1, "r²SCAN-D4": 26.9, "LC-ωPBE-D3(BJ)": 23.0, "ωB97M-V in C-PCM": 45.8}, "energy_without_thermal_terms_by_ωB97M-V_kJ_per_mol": -34.6, "centre": "Ge2", "centre's_charge": -0.1, "centre's_neighbours": [{"atoms": "Ge2–Ge5", "group": "GeH₃, which leaves", "length_ang": 2.442, "bond_order": 0.98, "charge": 0.29}, {"atoms": "Ge2–Ge1", "group": "GeH₃", "length_ang": 2.442, "bond_order": 0.98, "charge": 0.29, "angle_from_the_leaving_atom": 108}, {"atoms": "Ge2–Ge3", "group": "GeH₃", "length_ang": 2.441, "bond_order": 0.98, "charge": 0.29, "angle_from_the_leaving_atom": 107}, {"atoms": "Ge2–Ge4", "group": "GeH₃", "length_ang": 2.445, "bond_order": 0.98, "charge": 0.29, "angle_from_the_leaving_atom": 107}]}, {"point": "saddle 1", "what": "Between the two ends of its descents, Ge2–O14 forms and Ge2–Ge5 breaks.", "unstable_mode_per_cm": "103i", "that_mode_mostly_changes": ["Ge2–Ge5"], "free_energy_at_25_C_kJ_per_mol": {"ωB97M-V": 176.7, "PBE0-D3(BJ)": 181.5, "r²SCAN-D4": 182.2, "LC-ωPBE-D3(BJ)": 189.7, "ωB97M-V in C-PCM": 186.5}, "energy_without_thermal_terms_by_ωB97M-V_kJ_per_mol": 125.5, "centre": "Ge2", "centre's_charge": 0.35, "centre's_neighbours": [{"atoms": "Ge2–Ge5", "group": "GeH₃, which leaves", "length_ang": 3.479, "bond_order": 0.07, "charge": -0.38}, {"atoms": "Ge2–Ge1", "group": "GeH₃", "length_ang": 2.452, "bond_order": 0.97, "charge": 0.29, "angle_from_the_leaving_atom": 97}, {"atoms": "Ge2–Ge3", "group": "GeH₃", "length_ang": 2.445, "bond_order": 0.97, "charge": 0.31, "angle_from_the_leaving_atom": 76}, {"atoms": "Ge2–Ge4", "group": "GeH₃", "length_ang": 2.448, "bond_order": 0.96, "charge": 0.29, "angle_from_the_leaving_atom": 75}, {"atoms": "Ge2–O14", "group": "OH₂", "length_ang": 1.992, "bond_order": 0.52, "charge": -0.68, "hydrogen_bonds_accepted": 0, "angle_from_the_leaving_atom": 164}], "other_imaginary_modes_counted_as_real_per_cm": ["7i"]}, {"point": "intermediate 1", "what": "an intermediate with the bond broken and a new group on the centre", "molecules": "Ge₄H₁₁O⁺ + H₃PO₄ + GeH₃⁻ + 3 H₂O", "free_energy_at_25_C_kJ_per_mol": {"ωB97M-V": 172.2, "PBE0-D3(BJ)": 166.9, "r²SCAN-D4": 165.1, "LC-ωPBE-D3(BJ)": 181.4, "ωB97M-V in C-PCM": 196.4}, "energy_without_thermal_terms_by_ωB97M-V_kJ_per_mol": 121.1, "centre": "Ge2", "centre's_charge": 0.38, "centre's_neighbours": [{"atoms": "Ge2–Ge5", "group": "GeH₃, which leaves", "length_ang": 4.23, "bond_order": 0, "charge": -0.32}, {"atoms": "Ge2–Ge1", "group": "GeH₃", "length_ang": 2.443, "bond_order": 0.97, "charge": 0.31, "angle_from_the_leaving_atom": 79}, {"atoms": "Ge2–Ge3", "group": "GeH₃", "length_ang": 2.445, "bond_order": 0.97, "charge": 0.29, "angle_from_the_leaving_atom": 78}, {"atoms": "Ge2–Ge4", "group": "GeH₃", "length_ang": 2.446, "bond_order": 0.97, "charge": 0.31, "angle_from_the_leaving_atom": 147}, {"atoms": "Ge2–O12", "group": "OH₂", "length_ang": 1.947, "bond_order": 0.57, "charge": -0.66, "hydrogen_bonds_accepted": 0, "angle_from_the_leaving_atom": 46}]}, {"point": "saddle 2", "what": "Between the two ends of its descents, H33 moves from O12 to Ge5.", "unstable_mode_per_cm": "936i", "that_mode_mostly_changes": ["O12–H33", "Ge5–H33"], "free_energy_at_25_C_kJ_per_mol": {"ωB97M-V": 163.2, "PBE0-D3(BJ)": 156.6, "r²SCAN-D4": 150.6, "LC-ωPBE-D3(BJ)": 168.1, "ωB97M-V in C-PCM": 181.8}, "energy_without_thermal_terms_by_ωB97M-V_kJ_per_mol": 126.1, "note": "By ωB97M-V, with the thermal terms, it lies under a neighbouring minimum, and so is no barrier from that side.", "centre": "Ge2", "centre's_charge": 0.4, "centre's_neighbours": [{"atoms": "Ge2–Ge5", "group": "GeH₃, which leaves", "length_ang": 4.192, "bond_order": 0, "charge": -0.15}, {"atoms": "Ge2–Ge1", "group": "GeH₃", "length_ang": 2.443, "bond_order": 0.97, "charge": 0.3, "angle_from_the_leaving_atom": 79}, {"atoms": "Ge2–Ge3", "group": "GeH₃", "length_ang": 2.445, "bond_order": 0.96, "charge": 0.28, "angle_from_the_leaving_atom": 81}, {"atoms": "Ge2–Ge4", "group": "GeH₃", "length_ang": 2.447, "bond_order": 0.97, "charge": 0.3, "angle_from_the_leaving_atom": 146}, {"atoms": "Ge2–O12", "group": "OH₂", "length_ang": 1.907, "bond_order": 0.62, "charge": -0.72, "hydrogen_bonds_accepted": 0, "angle_from_the_leaving_atom": 43}], "other_changing_bonds": [{"atoms": "Ge5–H33", "length_ang": 1.892, "bond_order": 0.49}, {"atoms": "O12–H33", "length_ang": 1.199, "bond_order": 0.42}], "other_imaginary_modes_counted_as_real_per_cm": ["13i"]}, {"point": "the products' complex", "molecules": "Ge₄H₁₁O⁺ + H₂PO₄⁻ + GeH₄ + 3 H₂O", "free_energy_at_25_C_kJ_per_mol": {"ωB97M-V": 58.2, "PBE0-D3(BJ)": 67.4, "r²SCAN-D4": 62.2, "LC-ωPBE-D3(BJ)": 58.0, "ωB97M-V in C-PCM": 85.0}, "energy_without_thermal_terms_by_ωB97M-V_kJ_per_mol": 14.6, "centre": "Ge2", "centre's_charge": 0.4, "centre's_neighbours": [{"atoms": "Ge2–Ge5", "group": "GeH₄, which leaves", "length_ang": 4.643, "bond_order": 0, "charge": 0.39}, {"atoms": "Ge2–Ge1", "group": "GeH₃", "length_ang": 2.446, "bond_order": 0.96, "charge": 0.3}, {"atoms": "Ge2–Ge3", "group": "GeH₃", "length_ang": 2.442, "bond_order": 0.97, "charge": 0.3}, {"atoms": "Ge2–Ge4", "group": "GeH₃", "length_ang": 2.441, "bond_order": 0.97, "charge": 0.31}, {"atoms": "Ge2–O6", "group": "OH₂", "length_ang": 1.923, "bond_order": 0.59, "charge": -0.68, "hydrogen_bonds_accepted": 0}], "imaginary_modes_counted_as_real_per_cm": ["113i", "40i", "24i"]}], "barrier": {"at_25_C_kJ_per_mol": {"ωB97M-V": 176.7, "PBE0-D3(BJ)": 181.5, "r²SCAN-D4": 182.2, "LC-ωPBE-D3(BJ)": 189.7, "ωB97M-V in C-PCM": 196.4}, "range_over_the_methods_kJ_per_mol": 19.7, "that_range_as_percent_of_ωB97M-V's_barrier": 11, "by_ωB97M-V_it_runs": "from the separate reactants to saddle 1", "its_parts_by_ωB97M-V_kJ_per_mol": {"energy_in_a_vacuum": 163.0, "the_continuum": -37.5, "zero_point_energy": -4.3, "thermal_enthalpy": 2.0, "minus_T_times_entropy": 53.5}, "the_same_rise_by_the_structures'_B3LYP-D4_kJ_per_mol": 183.9}, "rates": [{"celsius": 25, "barrier_by_ωB97M-V_kJ_per_mol": 176.7, "log10_of_the_rate_per_second_with_1_mol_per_L_of_etchant": {"ωB97M-V": -18.2, "PBE0-D3(BJ)": -19.0, "r²SCAN-D4": -19.1, "LC-ωPBE-D3(BJ)": -20.4, "ωB97M-V in C-PCM": -21.6}, "log10_of_the_dilute_rate_constant_from_the_separate_reactants_by_ωB97M-V_L_per_mol_s": -18.2}, {"celsius": 80, "barrier_by_ωB97M-V_kJ_per_mol": 187.0, "log10_of_the_rate_per_second_with_1_mol_per_L_of_etchant": {"ωB97M-V": -14.8, "PBE0-D3(BJ)": -15.5, "r²SCAN-D4": -15.6, "LC-ωPBE-D3(BJ)": -16.7, "ωB97M-V in C-PCM": -17.7}}, {"celsius": 160, "barrier_by_ωB97M-V_kJ_per_mol": 201.9, "log10_of_the_rate_per_second_with_1_mol_per_L_of_etchant": {"ωB97M-V": -11.4, "PBE0-D3(BJ)": -12.0, "r²SCAN-D4": -12.1, "LC-ωPBE-D3(BJ)": -13.0, "ωB97M-V in C-PCM": -13.8}}], "net_reaction": {"about": "That bond's reaction with the neutral reagent, between separate molecules in the continuum with no explicit water, each at 1 mol/L but for water, which is pure. Against eight measured equilibria, ωB97M-V's net reactions are 28 kJ/mol (109%) too favourable for the four in which HF replaces a borate's OH, and 6 (47%) off on average for the rest.", "smiles": "O + [GeH3][Ge]([GeH3])([GeH3])[GeH3] >> [GeH4] + [OH][Ge]([GeH3])([GeH3])[GeH3]", "free_energy_at_25_C_kJ_per_mol": {"ωB97M-V": 22.0, "PBE0-D3(BJ)": 34.6, "r²SCAN-D4": 22.4, "LC-ωPBE-D3(BJ)": 29.0, "ωB97M-V in C-PCM": 23.1}, "energy_without_thermal_terms_by_ωB97M-V_kJ_per_mol": 44.4}, "other_saddles_or_held_points": {"about": "These are the structures' own B3LYP-D4 energies, with no thermal terms, above the reactants' complex. None is on the paths above.", "list": [{"between": ["the reactants' complex", "the products' complex"], "is_a_saddle": true, "energy_kJ_per_mol": 169.6, "changing_bonds_ang": ["Ge–Ge 3.46", "Ge–O 2.00", "Ge–H 2.17", "O–H 1.42", "O–H 1.06", "O–H 1.06"]}]}, "starts_in_the_search": 8990, "doubts": ["Some of these results are doubtful; see the notes after them."], "series": ["Ge–GeH₃, with H or GeH₃ on the centre, in which what changes is the number of GeH₃ groups on the centre", "Ge–GeH₃, with OH or GeH₃ on the centre, in which what changes is the number of GeH₃ groups on the centre", "Ge–GeH₃, with F or GeH₃ on the centre, in which what changes is the number of GeH₃ groups on the centre", "Ge–GeH₃, with GeH₃ or OGeH₃ on the centre, in which what changes is the number of OGeH₃ groups on the centre", "Ge(GeH₃)₃–GeH₃ with each etchant"], "structures_ang": {"the separate cluster": ["Ge 1.900 -1.438 0.512", "Ge -0.003 -0.001 0.003", "Ge -2.070 -1.262 0.287", "Ge 0.167 0.778 -2.301", "Ge 0.001 1.920 1.503", "H 1.839 -1.941 1.971", "H 1.923 -2.671 -0.418", "H 3.230 -0.673 0.327", "H -2.196 -1.788 1.734", "H -2.112 -2.474 -0.669", "H -3.300 -0.376 -0.009", "H 0.114 -0.409 -3.287", "H -0.993 1.739 -2.645", "H 1.496 1.531 -2.528", "H 1.305 2.733 1.352", "H -1.187 2.859 1.193", "H -0.115 1.471 2.976"], "the reactants' complex": ["Ge 2.746 -0.293 -1.031", "Ge 0.586 -0.980 -1.938", "Ge -0.766 0.972 -2.504", "Ge -0.536 -2.533 -0.420", "Ge 1.006 -2.187 -4.019", "O 1.341 2.761 0.697", "O -2.007 2.334 2.205", "P -1.671 0.885 1.748", "O -2.206 -0.002 2.911", "O -2.638 0.683 0.500", "O -0.243 0.629 1.396", "O -0.893 -2.090 3.533", "O 1.411 -0.763 3.064", "O -0.952 4.184 0.796", "H 3.870 -1.216 -1.553", "H 3.082 1.153 -1.462", "H 2.766 -0.348 0.510", "H -2.254 0.588 -2.645", "H -0.648 2.103 -1.468", "H -0.291 1.527 -3.867", "H -1.931 -2.031 0.015", "H 0.296 -2.778 0.855", "H -0.748 -3.895 -1.119", "H 1.760 -1.301 -5.036", "H -0.316 -2.642 -4.677", "H 1.863 -3.446 -3.760", "H 1.743 2.610 -0.172", "H 0.844 1.932 0.897", "H -1.624 3.094 1.619", "H -1.684 -0.868 3.138", "H -2.502 -0.155 0.020", "H -1.002 -2.765 2.844", "H 0.035 -1.752 3.411", "H 0.898 -0.209 2.427", "H 2.083 -1.203 2.522", "H -1.360 4.231 -0.083", "H -0.058 3.771 0.649"], "saddle 1": ["Ge 1.302 -2.426 2.500", "Ge 0.120 -1.035 0.863", "Ge -2.305 -1.135 1.165", "Ge 1.455 -0.770 -1.171", "Ge -0.903 -3.618 -1.231", "O 2.850 1.654 1.577", "O -2.372 1.607 -1.664", "P -1.392 2.530 -0.901", "O -0.026 2.432 -1.651", "O -2.055 3.942 -1.215", "O -1.266 2.323 0.572", "O 2.081 3.314 -0.505", "O -1.987 -0.695 -2.666", "O 0.376 0.739 1.731", "H 0.326 -3.402 3.185", "H 2.418 -3.231 1.809", "H 1.934 -1.513 3.573", "H -3.108 -0.602 -0.025", "H -2.618 -0.290 2.420", "H -2.683 -2.599 1.448", "H 2.551 0.272 -0.862", "H 0.663 -0.332 -2.405", "H 2.137 -2.125 -1.440", "H -0.082 -3.907 0.116", "H 0.031 -4.540 -2.141", "H -2.010 -4.732 -0.938", "H 3.481 0.978 1.281", "H 3.230 2.035 2.385", "H -2.120 0.660 -1.990", "H 0.805 2.779 -1.155", "H -1.744 4.666 -0.644", "H 1.936 4.202 -0.143", "H 2.380 2.765 0.257", "H -1.631 -1.476 -2.157", "H -2.869 -0.977 -2.957", "H -0.225 1.426 1.280", "H 1.319 1.079 1.701"], "intermediate 1": ["Ge 3.045 0.968 -2.768", "Ge 1.109 1.377 -1.335", "Ge 1.626 1.706 1.032", "Ge -0.612 2.807 -2.325", "Ge 2.203 -2.534 -0.152", "O -2.364 2.187 0.821", "O -1.961 -2.877 1.046", "P -1.674 -1.403 1.469", "O -0.300 -1.362 2.254", "O -2.736 -1.116 2.561", "O -1.694 -0.448 0.313", "O 0.214 -0.351 -1.402", "O -0.960 -3.571 -1.217", "O -2.981 1.296 3.291", "H 4.129 0.179 -2.014", "H 2.597 0.181 -4.013", "H 3.610 2.334 -3.201", "H 0.346 1.879 1.865", "H 2.429 0.502 1.553", "H 2.485 2.981 1.147", "H -0.825 4.051 -1.445", "H -1.923 2.009 -2.432", "H -0.161 3.249 -3.731", "H 3.714 -2.064 -0.119", "H 1.963 -2.409 1.427", "H 2.474 -4.096 -0.142", "H -1.551 2.715 0.799", "H -2.081 1.283 0.553", "H -1.584 -3.156 0.133", "H 0.500 -1.676 1.766", "H -1.396 -3.101 -1.946", "H -0.567 -0.398 -0.747", "H 0.840 -1.127 -1.122", "H -0.050 -3.200 -1.191", "H -2.743 1.765 2.445", "H -2.300 1.551 3.932", "H -2.820 -0.132 2.893"], "saddle 2": ["Ge 3.120 0.919 -2.720", "Ge 1.160 1.366 -1.332", "Ge 1.704 1.729 1.024", "Ge -0.453 2.900 -2.348", "Ge 1.991 -2.600 -0.255", "O -2.252 2.270 0.768", "O -2.036 -2.795 1.205", "P -1.700 -1.305 1.523", "O -0.294 -1.259 2.259", "O -2.706 -0.940 2.646", "O -1.738 -0.414 0.321", "O 0.260 -0.314 -1.400", "O -1.332 -3.755 -1.075", "O -2.852 1.510 3.284", "H 4.162 0.082 -1.955", "H 2.690 0.158 -3.990", "H 3.754 2.263 -3.129", "H 2.462 0.506 1.573", "H 2.615 2.970 1.121", "H 0.443 1.969 1.874", "H -1.810 2.187 -2.491", "H 0.044 3.328 -3.743", "H -0.619 4.154 -1.469", "H 3.552 -2.719 -0.394", "H 1.877 -2.635 1.329", "H 1.573 -4.100 -0.541", "H -1.409 2.748 0.733", "H -2.022 1.345 0.520", "H -1.749 -3.149 0.288", "H 0.471 -1.613 1.754", "H -1.464 -3.098 -1.779", "H -0.524 -0.343 -0.773", "H 0.958 -1.213 -1.021", "H -0.369 -3.903 -1.056", "H -2.615 1.930 2.412", "H -2.145 1.766 3.898", "H -2.748 0.056 2.939"], "the products' complex": ["Ge 2.814 -1.351 -0.526", "Ge 0.811 -1.662 0.844", "Ge -0.336 -3.798 0.554", "Ge 0.914 -0.826 3.135", "Ge -3.724 -0.783 0.376", "O -0.488 -0.461 0.092", "O 1.214 1.827 -1.616", "P 0.379 2.779 -0.628", "O 1.501 3.771 -0.108", "O -0.142 1.942 0.529", "O -0.648 3.566 -1.387", "O -2.418 1.863 -2.610", "O 3.215 2.525 1.488", "O -0.552 -0.063 -2.487", "H 3.766 -2.535 -0.268", "H 3.529 -0.039 -0.159", "H 2.419 -1.327 -2.013", "H -1.599 -3.837 1.433", "H -0.734 -3.964 -0.925", "H 0.613 -4.940 0.962", "H 1.617 0.544 3.179", "H 1.707 -1.830 3.991", "H -0.515 -0.685 3.691", "H -5.253 -0.959 0.474", "H -3.413 0.685 0.040", "H -3.087 -1.155 1.723", "H -3.183 -1.701 -0.731", "H -0.554 -0.484 -0.911", "H 0.672 1.104 -2.023", "H 2.163 3.329 0.505", "H -0.340 0.568 0.321", "H -3.089 1.636 -1.947", "H -1.840 2.536 -2.165", "H 2.705 1.966 2.098", "H 3.711 1.892 0.944", "H -0.515 -0.690 -3.225", "H -1.318 0.555 -2.649"]}, "notes_on_the_results": {"doubts": ["For the products' complex: a further imaginary mode of 113i cm⁻¹ remained, though it was pushed along that mode and relaxed again."]}, "run_times": ["search by a learned potential (OrbMol-v2) plus a model of solvation (37 atoms): 1,656 s on 32 vCPUs (AMD EPYC).", "convergence of saddles, with the descents to their ends, by B3LYP-D4 in C-PCM water, in PySCF, 5 runs (37 atoms): 2,846 to 6,483 s each on 16 vCPUs (AMD EPYC, Intel Xeon).", "relaxation of the lowest candidates by B3LYP-D4 in C-PCM water, in PySCF, 4 runs (37 atoms): 580 to 2,016 s each on 16 vCPUs (AMD EPYC, Intel Xeon).", "vibrations by B3LYP-D4 in C-PCM water, in PySCF, 10 runs (37 atoms): 1,530 to 2,889 s each on 32 vCPUs (AMD EPYC, Intel Xeon).", "def2-TZVPD single points in PySCF, in four functionals in SMD water, and in ωB97M-V also in C-PCM and a vacuum, 8 runs (37 atoms): 957 to 1,512 s each on 16 vCPUs (AMD EPYC, Intel Xeon).", "search by a learned potential (OrbMol-v2) plus a model of solvation, 3 runs (15 to 20 atoms): 31 to 636 s each on 16 vCPUs (AMD EPYC, Intel Xeon).", "relaxation of the lowest candidates by B3LYP-D4 in C-PCM water, in PySCF, 3 runs (15 to 20 atoms): 80 to 182 s each on 8 vCPUs (AMD EPYC).", "vibrations by B3LYP-D4 in C-PCM water, in PySCF, 3 runs (15 to 20 atoms): 257 to 482 s each on 16 vCPUs (AMD EPYC).", "search by a learned potential (OrbMol-v2) plus a model of solvation, 2 runs (3 to 5 atoms): 10 to 15 s each on 4 vCPUs (AMD EPYC).", "relaxation of the lowest candidates by B3LYP-D4 in C-PCM water, in PySCF, 2 runs (3 to 5 atoms): 17 to 34 s each on 4 vCPUs (AMD EPYC).", "vibrations by B3LYP-D4 in C-PCM water, in PySCF, 2 runs (3 to 5 atoms): 7 to 17 s each on 4 vCPUs (AMD EPYC).", "def2-TZVPD single points in PySCF, in four functionals in SMD water, and in ωB97M-V also in C-PCM and a vacuum, 5 runs (3 to 20 atoms): 18 to 464 s each on 4 vCPUs (AMD EPYC, Intel Xeon)."]}